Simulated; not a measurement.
{"formula": "Tb(OH)3", "space_group": "P6_3/m", "property": "effective masses", "method": {"name": "r²SCAN without spin–orbit coupling or phonons, as the bare bands' conductivity masses, averaged over each edge's carriers at 300 K", "program": "Our DFT code and BoltzTraP2 26.3.1", "known_error": "We have no test with 4f electrons in the core, and in our tests against HSE06 with spin–orbit coupling, r²SCAN's mean masses were 8% off for the electrons of 12 semiconductors and 13% off for the holes of nine, which were mostly too light."}, "notes": ["A carrier's mass is the harmonic mean over directions.", "The distance to the next band is the least at one k-point, among the states within 0.1 eV of the edge.", "Real 4f levels, which are left out, can lie within the gap, and then take the place of a band edge.", "The remaining notes are on the crystal's structure and ground state.", "Tb is calculated as trivalent, with its 4f electrons held in the core, so their moment and levels are left out. Its PAW file is pslibrary's, regenerated with an added f projector that was set by agreement with VASP.", "Tb's filled 4f level can really lie above the anions' bands, and narrow the gap greatly.", "The gap in r²SCAN is usually too narrow, unless a real 4f level lies inside it."], "values": {"electron_mass_mₑ": 0.6, "electron_masses_by_direction_mₑ": {"in the ab plane": 0.62, "along c": 0.56}, "electron_density_of_states_mass_mₑ": 0.58, "effective_density_of_conduction_states_at_300_K_per_cm3": 1.1e+19, "conduction_bottom_at": "Γ", "distance_to_the_next_conduction_band_eV": 1.8, "hole_mass_mₑ": 1.3, "hole_masses_by_direction_mₑ": {"in the ab plane": 2.3, "along c": 0.66}, "hole_density_of_states_mass_mₑ": 1.4, "effective_density_of_valence_states_at_300_K_per_cm3": 4.2e+19, "valence_top_at": "Γ", "distance_to_the_next_valence_band_eV": 0.66}, "structure": {"cell": {"a": 6.28, "c": 3.556}, "sites": [["Tb", "2c", "1/3", "2/3", 0.25], ["O", "6h", 0.3951, 0.0834, 0.25], ["H", "6h", 0.2761, 0.1373, 0.25]], "relaxed_in": "r²SCAN", "starting_structure": "a measured one from the Crystallography Open Database"}, "ground_state": {"method": "r²SCAN", "program": "our DFT code", "energy_above_hull_meV_per_atom": 0, "magnetic_order_without_4f_moments": "none"}, "notes_on_the_results": {"notes": ["The remaining notes are on the crystal's structure and ground state.", "Only estimates put some other structures of this formula higher, so one may still be lower. They rest partly on stored DFT results in VASP's r²SCAN, shifted by a fit to the scale of our DFT code's r²SCAN, and partly on a structure that a learned potential relaxed, and DFT didn't."]}, "run_times": {"this_property": ["Our DFT code, r²SCAN single point with band energies, 3 runs (14 atoms, 112 k-points): from 7 s (bands at 63 k-points) to 10 s (bands at 95 k-points) on 4 vCPUs (AMD EPYC), summing to 25 s.", "Our DFT code, r²SCAN single point with band energies, 2 runs (14 atoms, 112 k-points, bands at 320 k-points): 6 to 8 s each on 16 vCPUs (AMD EPYC).", "BoltzTraP2, band interpolation and Boltzmann transport (14 atoms, 2 bands, 194 irreducible k-points): 4 s on 4 vCPUs (Intel Xeon).", "Together these used 5.7 vCPU-minutes."]}}